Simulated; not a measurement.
{"formula": "FeSO4·H2O", "space_group": "C2/c", "property": "the elastic constants, and the bulk, shear and Young's moduli", "method": {"name": "small strains, starting from the crystal as relaxed in LAK", "program": "VASP 6.6.1", "run_in": "LAK", "as_run": ["VASP strained the relaxed crystal, in LAK."], "by_quantity": ["bulk modulus: LAK, Hill's mean"], "in_general": "The cell is strained slightly along each independent direction, its atoms are relaxed, and the elastic constants are read from the stresses, in the ground state's own method and magnetic order. The moduli are Hill's means for a dense polycrystal at 0 K. They say how a perfect crystal gives at first, and nothing of when it yields or breaks. Our DFT code, VASP or ABINIT gives the forces and stresses, and our own scripts fit the constants to them. Outside our DFT code they also relax the atoms, and they correct VASP's stress for its cutoff."}, "notes": ["VASP strained the relaxed crystal, in LAK."], "structure": {"cell": {"a": 7.13, "b": 7.507, "c": 7.637, "beta": 116.17}, "sites": [["Fe", "4c", 0.25, 0.25, 0], ["H", "8f", 0.0807, 0.0251, 0.7053], ["S", "4e", 0, 0.4037, 0.25], ["O", "4e", 0, 0.8977, 0.25], ["O", "8f", 0.0173, 0.2925, 0.0996], ["O", "8f", 0.1885, 0.4796, 0.8401]], "relaxed_in": "LAK", "starting_structure": "a measured one from the Crystallography Open Database"}, "values": {"bulk_modulus_in_GPa": 54, "shear_modulus_in_GPa": 23, "Young's_modulus_in_GPa": 60}, "notes_on_the_results": {"notes": ["Elastic constants in GPa (atoms relaxed under strains of about 1%, x along a and y in the plane of a and b): C₁₁ = 128, C₁₂ = 62.3, C₁₃ = 37.4, C₂₂ = 75.1, C₂₃ = 30.1, C₃₃ = 65.8, C₄₄ = 18.0, C₅₅ = 32.2, C₆₆ = 30.2, C₁₅ = −23.1, C₂₅ = −2.1, C₃₅ = −0.7, C₄₆ = 8.8.", "A polycrystal, by Hill's mean: bulk modulus 54.3 GPa, shear modulus 22.6 GPa, Young's modulus 59.6 GPa, Poisson's ratio 0.32."]}, "run_times": {"this_calculation": ["The learned potential PET-OMat, finite-difference Hessian to precondition DFT's relaxation, 9 runs (36 atoms): 7 to 19 s each on 4 vCPUs (AMD EPYC), summing to 2.2 min.", "VASP, LAK relaxation in a fixed cell for the elastic constants, 9 runs (36 atoms, 60 k-points, spin-polarised): from 25 min (3 steps) to 4.9 h (26 steps) on 32 vCPUs, summing to 15 h.", "Together these used 494 vCPU-hours."]}}